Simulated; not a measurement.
{"formula": "Ag2InAlTe4", "space_group": "I-4", "property": "refractive index and optical absorption", "method": {"name": "r²SCAN+rVV10 by independent particles, moved to HSE06's gap, without excitons, local fields, phonons or spin–orbit coupling", "program": "dft", "known_error": "In our tests on 54 crystals with direct gaps over 1.2 eV, it missed the refractive index measured below the gap by 3% on average, while Abbe numbers were about a quarter too high, and absorption near the edge was often only half the measured."}, "notes": ["If p, d or f levels of Te form a band edge, spin–orbit coupling mixes them, which can shrink the spread between polarisations.", "The onsets share the error of HSE06's gap. In our tests on 80 compounds of Cu or Ag, HSE06 missed the measured gap by 0.35 eV on average, and was usually too narrow.", "The remaining notes are on the crystal's structure and ground state.", "r²SCAN+rVV10 puts Cu's and Ag's filled d levels too high, so such a compound's gap is typically 0.6 to 1.1 eV too narrow, and can close.", "With spin–orbit coupling a gap in r²SCAN+rVV10 is usually too narrow, so it needn't be nearer the real one than the gap without."], "caution": "Some of these results are doubtful; see the notes after them.", "values": {"refractive_index_at_long_wavelengths": 2.85, "electronic_permittivity": 8.15, "refractive_index_at_589_nm": 3.37, "refractive_index_at_589_nm_by_polarisation": {"across c": 3.37, "along c": 3.36}, "birefringence_at_long_wavelengths": 0.013, "birefringence_at_589_nm": 0.011, "abbe_number": null, "onset_of_direct_absorption_at_1_per_μm_eV": 1.63, "onset_above_band_gap_eV": 0.1, "onset_of_direct_absorption_at_10_per_μm_eV": 2.38, "direct_absorption_at_589_nm_per_μm": 5.0, "efficiency_of_an_ideal_solar_cell_0.5_μm_thick_by_direct_absorption_percent": 28.2}, "structure": {"cell": {"a": 6.412, "c": 12.382}, "sites": [["Ag", "2a", 0, 0, 0], ["Ag", "2c", 0, 0.5, 0.25], ["In", "2b", 0, 0, 0.5], ["Al", "2d", 0, 0.5, 0.75], ["Te", "8g", 0.2373, 0.2584, 0.8693]], "relaxed_in": "r²SCAN+rVV10", "starting_structure": "a calculated one, made by putting other elements into a structure from the Materials Project or the Crystallography Open Database and relaxing it with the learned potential PET-OMat"}, "ground_state": {"method": "r²SCAN+rVV10", "program": "dft", "energy_above_hull_meV_per_atom": 0, "magnetic_order": "none"}, "notes_on_the_results": {"notes": ["Every transition is moved up by 0.43 eV, which makes the least direct gap 1.52 eV, as in HSE06. That is also its band gap.", "The transition across r²SCAN+rVV10's least direct gap, at Γ, is allowed: its Kane energy 2|p|²/m is 3.0 eV, as a mean over polarisations (0.00 across c and 8.9 along c). Another strong transition lies only 0.10 eV higher, and isn't counted.", "Some polarisation reaches 1 per μm at 1.55 eV, and at 1.65 eV all of them do, a spread of 0.10 eV. By axis, it is first reached at 1.65 eV across c and 1.55 eV along c.", "Up to 9 eV, the mean ε₂, smoothed, has peaks of 8.9 at 2.7 eV and 13 at 4.9 eV.", "Light of 589 nm lies above the direct gap, so the index there is the real part of a complex one, which we haven't tested and which can change fast with the wavelength. The mean index rises by 0.5402 from 656 to 486 nm, for an Abbe number of 4.4, which doesn't count, since the crystal absorbs at or near those wavelengths.", "Sunlight (AM1.5G) offers 28.2 mA/cm² above the band gap of 1.52 eV, of which a film 500 nm thick on a mirror, with no reflection at its front, absorbs 25.1. With only the radiative loss of a perfect absorber with that gap, a film's efficiency would be 28.2%.", "Spin–orbit coupling, which is left out, narrows the least direct gap by 0.22 eV, and may move the onsets by as much. The absorption at 589 nm could then be much stronger."]}, "run_times": {"this_property": ["HSE06 single point with band energies (8 atoms, 75 k-points, bands at 3 k-points): 57 s on 16 vCPUs (AMD EPYC).", "r²SCAN+rVV10 single point with independent-particle optics, 2 runs (8 atoms, 75 k-points): 29 s (1 k-point for the optics, 14 empty bands) and 4.6 min (45 empty bands) on 4 vCPUs.", "Together these used 36 vCPU-minutes."]}}